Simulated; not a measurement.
{"material": "amorphous Sn₆₃Zn₃₇ oxide", "family": "amorphous oxide semiconductors", "design": {"base": "Zn", "second": "Sn", "second_percent": 63, "third": null, "third_percent": 0, "fourth": null, "fourth_percent": 0}, "nominal_atomic_percent": {"O": 61.98, "Sn": 23.95, "Zn": 14.07}, "method": "One cell of this glass, which learned potentials quenched from the melt and DFT then relaxed. One cell's values scatter about the glass's. Springs kept the hot anions from pairing. So fast a quench leaves more disorder than a real glass has, and the composition may really crystallise or unmix. VASP then calculated the cells in r²SCAN+rVV10 at one k-point, without spin. A cell counts as relaxed if no force is over 0.15 eV/Å. A learned potential proposes how the ions follow a strain or a field, and directions in which it slides are pinned. That can leave one cell's modulus a fifth too high. The moduli are Voigt's averages, an upper bound. Neighbours are counted within 1.32 times the cation's usual distance to its three nearest anions, and their means are over the cations. The mean bond length averages each kind of bond's median. The formation energy is from the elements' crystals and molecules, whose runs had their own cutoff and k-meshes, with no correction. The electrons' responses are plain r²SCAN's. ε∞ is from our DFT code, by perturbation theory on a 3×3×3 mesh, with the cells as VASP had relaxed them. The ions' part of κ is VASP's, with Born charges from a finite field at one k-point. The spectrum is VASP's, of independent electrons on a 3×3×3 mesh, with the empty bands raised by HSE06's shift. Tauc's line is fitted where α is 30,000 to 200,000 per cm, and no gap is given where it ends well below the cells' lowest transitions. The index is at 633 nm, from our DFT code's ε∞, with that spectrum's dispersion.", "check_against_measurements": {"summary": "Against measurements on dense films and bulk glasses of oxides and oxynitrides, this method's mean error, and its root-mean-square error in a change, were: density 1% low and 5% (45 cases); Young's modulus 18% low and 21% (29 cases); index 1% high and 3% (34 cases); dielectric constant κ 3% low and 37% (76 cases); Tauc gap 13% low and 23% (31 cases, and 1 with no value). Over amorphous materials of all sorts, they were 1% high and 2% for 50 bond lengths, and 1% high and 13% for 53 coordination numbers. No formation energy or thermal conductivity was compared. Those cases had ε∞ from VASP's finite field at one k-point, so the index and κ with our DFT code's ε∞ haven't been compared with measurements.", "properties": {"density": {"bar": "met", "least_change_taken_as_resolved": "12%"}, "Young's modulus": {"bar": "missed, with an error in a change of 21% (23% among films), against a bar of 11% and 64% for predicting no change", "least_change_taken_as_resolved": "26%"}, "refractive index": {"bar": "missed, with an error in a change of 4.1% among films, against a bar of 3.5% and 19% for predicting no change", "least_change_taken_as_resolved": "7%"}, "dielectric constant κ": {"bar": "missed, with an error in a change of 37% (45% among films), against a bar of 15% and 90% for predicting no change", "least_change_taken_as_resolved": "57%"}, "mean bond length": {"bar": "missed, with an error in a change of 2.7% among films, against a bar of 2% and 22% for predicting no change", "least_change_taken_as_resolved": "4%"}, "mean coordination number": {"bar": "missed, with an error in a change of 13% (15% among films), against a bar of 10% and 69% for predicting no change", "least_change_taken_as_resolved": "17%"}}}, "atoms_in_the_cell": {"O": 62, "Sn": 24, "Zn": 14}, "density_g_per_cm3": 6.19, "youngs_modulus_gpa": 118.174, "mean_coordination": 5.342, "mean_bond_length_angstrom": 2.033, "formation_energy_ev_per_atom": -1.714, "static_dielectric_constant": 13.411, "refractive_index": 2.087, "bulk_modulus_gpa": 117.562, "shear_modulus_gpa": 44.344, "electronic_dielectric_constant": 4.15, "hse06_gap_between_levels_at_gamma_ev": 2.401, "failures": [], "structure_from_the_learned_potential": {"cubic_cell_side_angstrom": 10.857, "positions_angstrom": {"O": [[10.638, 3.763, 7.254], [6.275, 5.49, 6.552], [8.682, 4.937, 9.742], [10.517, 4.283, 4.232], [9.736, 5.138, 1.982], [1.376, 8.312, 5.465], [10.26, 8.184, 2.668], [7.924, 8.305, 6.139], [6.374, 7.128, 4.431], [5.023, 1.233, 0.107], [4.719, 4.121, 8.019], [9.827, 1.868, 2.525], [8.616, 5.905, 7.453], [6.02, 6.367, 9.218], [1.146, 6.674, 1.483], [7.576, 4.902, 3.975], [4.294, 9.171, 4.656], [8.452, 2.168, 4.887], [2.178, 8.952, 3.116], [3.046, 10.739, 9.606], [6.398, 6.095, 1.274], [5.917, 0.901, 8.239], [3.753, 6.452, 6.062], [1.668, 5.885, 4.178], [1.974, 3.528, 1.815], [6.705, 0.158, 5.195], [2.484, 8.479, 0.221], [7.79, 3.136, 7.571], [6.973, 1.707, 2.757], [2.28, 0.428, 4.812], [2.646, 3.639, 5.865], [10.787, 9.903, 0.248], [3.517, 1.336, 7.633], [2.537, 9.619, 7.243], [8.433, 7.582, 0.348], [7.725, 9.279, 3.676], [8.098, 1.393, 10.633], [5.227, 9.283, 9.749], [0.731, 1.121, 7.26], [4.881, 9.753, 2.024], [3.389, 5.508, 0.286], [0.202, 1.823, 10.311], [8.738, 10.545, 1.82], [5.05, 3.51, 1.545], [7.88, 3.745, 1.43], [8.533, 0.619, 7.408], [2.573, 0.293, 1.466], [5.419, 8.873, 7.109], [10.044, 10.488, 4.825], [10.73, 9.249, 7.363], [2.903, 7.144, 8.62], [0.223, 7.349, 9.29], [0.816, 4.95, 9.871], [6.144, 3.554, 9.973], [0.73, 6.077, 7.022], [5.297, 2.525, 5.76], [4.777, 4.371, 4.073], [3.989, 1.607, 3.243], [2.904, 2.616, 10.18], [8.186, 9.314, 9.165], [3.944, 6.652, 2.917], [9.667, 6.768, 4.786]], "Sn": [[4.501, 4.52, 6.056], [8.891, 3.491, 3.269], [6.254, 9.038, 5.182], [2.994, 7.539, 4.489], [3.965, 9.962, 0.313], [9.854, 0.9, 0.717], [4.276, 10.251, 8.068], [3.432, 2.227, 1.35], [3.486, 10.521, 3.296], [0.915, 4.55, 5.737], [10.8, 6.24, 3.191], [1.987, 6.591, 10.341], [4.572, 2.382, 9.061], [7.011, 1.681, 6.479], [1.01, 8.802, 1.548], [0.929, 10.418, 6.005], [1.408, 7.923, 7.506], [5.756, 5.771, 3.117], [10.295, 5.381, 8.475], [8.386, 0.443, 3.696], [8.289, 5.59, 0.711], [7.895, 6.267, 5.583], [6.991, 4.756, 8.365], [6.617, 2.325, 0.828]], "Zn": [[9.785, 8.627, 9.984], [4.702, 7.093, 7.762], [9.53, 8.673, 4.617], [2.756, 5.275, 2.162], [5.56, 2.568, 3.764], [1.127, 3.42, 0.064], [7.541, 0.302, 9.181], [9.875, 2.019, 7.36], [6.787, 8.098, 9.719], [1.643, 1.086, 9.01], [8.833, 9.524, 7.3], [8.336, 8.693, 1.92], [3.224, 1.779, 5.779], [5.165, 5.156, 10.798]]}}, "structure_relaxed_by_dft": {"cubic_cell_side_angstrom": 10.846, "positions_angstrom": {"O": [[10.636, 3.765, 7.254], [6.276, 5.466, 6.556], [8.684, 4.925, 9.738], [10.519, 4.272, 4.231], [9.724, 5.147, 1.988], [1.366, 8.302, 5.448], [10.262, 8.187, 2.673], [7.908, 8.291, 6.141], [6.356, 7.117, 4.441], [5.017, 1.218, 0.1], [4.698, 4.11, 8.016], [9.825, 1.876, 2.518], [8.618, 5.896, 7.448], [6.025, 6.354, 9.217], [1.139, 6.672, 1.466], [7.575, 4.903, 3.973], [4.292, 9.175, 4.646], [8.417, 2.17, 4.864], [2.177, 8.944, 3.106], [3.037, 10.74, 9.591], [6.392, 6.081, 1.272], [5.909, 0.902, 8.23], [3.75, 6.447, 6.06], [1.677, 5.879, 4.167], [1.964, 3.522, 1.83], [6.687, 0.155, 5.19], [2.499, 8.478, 0.22], [7.803, 3.135, 7.553], [6.931, 1.648, 2.732], [2.255, 0.424, 4.797], [2.646, 3.634, 5.86], [10.794, 9.901, 0.239], [3.509, 1.334, 7.605], [2.528, 9.609, 7.232], [8.427, 7.565, 0.351], [7.713, 9.26, 3.667], [8.101, 1.386, 10.622], [5.212, 9.261, 9.729], [0.703, 1.116, 7.264], [4.876, 9.768, 2.023], [3.391, 5.508, 0.295], [0.2, 1.827, 10.295], [8.752, 10.524, 1.82], [5.05, 3.5, 1.549], [7.882, 3.723, 1.444], [8.513, 0.614, 7.4], [2.559, 0.304, 1.468], [5.404, 8.869, 7.09], [10.021, 10.49, 4.818], [10.712, 9.234, 7.35], [2.902, 7.136, 8.61], [0.221, 7.346, 9.279], [0.833, 4.947, 9.854], [6.146, 3.54, 9.958], [0.727, 6.081, 7.008], [5.298, 2.529, 5.752], [4.769, 4.369, 4.066], [3.98, 1.611, 3.266], [2.907, 2.624, 10.186], [8.175, 9.302, 9.162], [3.95, 6.662, 2.914], [9.65, 6.757, 4.772]], "Sn": [[4.495, 4.517, 6.053], [8.899, 3.497, 3.275], [6.248, 9.029, 5.173], [2.997, 7.537, 4.485], [3.97, 9.969, 0.306], [9.853, 0.901, 0.718], [4.263, 10.242, 8.052], [3.427, 2.229, 1.364], [3.472, 10.516, 3.294], [0.92, 4.549, 5.737], [10.8, 6.246, 3.187], [1.993, 6.589, 10.334], [4.554, 2.372, 9.046], [7.002, 1.677, 6.471], [1.015, 8.795, 1.537], [0.911, 10.417, 6.0], [1.405, 7.919, 7.493], [5.754, 5.768, 3.114], [10.295, 5.384, 8.473], [8.362, 0.439, 3.684], [8.278, 5.573, 0.714], [7.886, 6.264, 5.585], [6.999, 4.745, 8.366], [6.613, 2.31, 0.82]], "Zn": [[9.773, 8.62, 9.978], [4.706, 7.091, 7.769], [9.535, 8.664, 4.616], [2.762, 5.264, 2.18], [5.571, 2.57, 3.753], [1.136, 3.421, 0.06], [7.525, 0.294, 9.176], [9.843, 2.033, 7.379], [6.783, 8.087, 9.724], [1.621, 1.087, 8.998], [8.817, 9.515, 7.293], [8.337, 8.671, 1.922], [3.232, 1.777, 5.736], [5.158, 5.143, 10.777]]}}, "run_times": ["melt and quench on the learned potential PET-MAD-S 1.6 (100 atoms): 3,950 s on 16 vCPUs (AMD EPYC).", "r²SCAN response to a field in our DFT code, 4 runs (100 atoms): 28 to 31 s each on one H100."]}